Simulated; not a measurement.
{"formula": "GaAl2As3", "space_group": "Cc", "property": "surface energy and band edges", "of": {"face": "(0 0 1)", "terminations": ["half a plane of GaAl2, with 3 As at 2.46 Å beneath it as cut", "half a plane of GaAl2, with 3 As at 0.82 Å beneath it as cut"]}, "method": {"name": "r²SCAN on a slab", "program": "dft"}, "notes": ["The cut leaves half of one plane on each side, and a face that ends in a whole plane can have very different values.", "The cut breaks 9.6 Al–As (2.46 Å) and 4.8 Ga–As (2.46 Å) bonds per nm², for the two new faces together.", "The slab's two sides differ, so its energy and stress are their means, and any pair of numbers is in the order of the terminations.", "The slab is bare and stoichiometric. A learned potential (PET-OMat) chose its cut.", "The remaining notes are on the crystal's structure and ground state.", "The gap in r²SCAN is typically 20 to 30% too narrow, by our tests."], "caution": "Some of these results are doubtful; see the notes after them.", "structure": {"cell": {"a": 6.948, "b": 12.043, "c": 6.948, "beta": 109.41}, "sites": [["Ga", "4a", 0, 0.0831, 0], ["Al", "4a", 0.0001, 0.2499, 0.4999], ["Al", "4a", 0.4993, 0.0834, 0.4999], ["As", "4a", 0.3745, 0.4166, 0.1248], ["As", "4a", 0.3749, 0.2501, 0.6251], ["As", "4a", 0.3752, 0.0834, 0.125]], "relaxed_in": "r²SCAN", "starting_structure": "a calculated one from the Alexandria database", "slab": {"atoms": 72, "thickness_A": 19.7, "surface_cell": {"a": 6.95, "b": 12.04, "gamma": 90.0}}}, "values": {"mean_surface_energy_J_per_m2": null, "ionisation_energy_eV": null, "electron_affinity_eV": null}, "ground_state": {"method": "r²SCAN", "program": "dft", "energy_above_hull_meV_per_atom": 3, "magnetic_order": "none"}, "notes_on_the_results": {"notes": ["As cut, the slab has an electric field inside, from a polar cut or from charge that passes between its sides, and it wasn't relaxed. Another termination of this face needn't have one. Such a field tilts a slab's levels, and makes its energy depend on its thickness. So its figures are unreliable, and none is given as a value."], "on_the_method": {"known_error": "None applies, since it gives no value."}}, "run_times": {"this_property": ["The learned potential PET-OMat, first guess at the structure, which DFT may not use (12 atoms): 6 s on 4 vCPUs (AMD EPYC).", "The learned potential PET-OMat, screening and relaxations of candidate slabs, 5 runs (at most 128 atoms): from 27 s (1 face) to 4.4 min (15 faces) on 16 vCPUs, summing to 8.4 min.", "r²SCAN relaxation in a fixed cell, 4 runs (cell with vacuum): from 16 s (24 atoms, 9 k-points, 4 steps) to 91 s (108 atoms, 3 k-points, 4 steps) on 16 vCPUs (AMD EPYC), summing to 3.3 min.", "r²SCAN single point, 10 runs: from 11 s (12 atoms, 36 k-points) to 1.9 min (36 atoms, 9 k-points, cell with vacuum) on 4 vCPUs (AMD EPYC), summing to 5.8 min.", "r²SCAN single point, 19 runs: from 17 s (72 atoms, 2 k-points, cell with vacuum) to 3.7 min (72 atoms, 40 k-points, cell with vacuum) on 16 vCPUs (AMD EPYC), summing to 24 min.", "r²SCAN single point with band energies, 2 runs (cell with vacuum): 46 s (36 atoms, 9 k-points, bands at 20 k-points) and 4.6 min (108 atoms, 6 k-points, bands at 11 k-points) on 16 vCPUs (AMD EPYC).", "r²SCAN single point with band energies, 2 runs (12 atoms, bands at 1 k-point): 10 s (3×3×3 k-mesh) and 13 s (36 k-points) on 4 vCPUs (AMD EPYC).", "HSE06 single point with band energies (12 atoms, 36 k-points, bands at 1 k-point): 42 s on 16 vCPUs (Intel Xeon).", "HSE06 single point, 2 runs (cell with vacuum): 2.5 min (24 atoms, 4 k-points) and 31 min (72 atoms, 2 k-points) on 16 vCPUs (AMD EPYC).", "Together these used 20 vCPU-hours.", "These runs were for 8 cuts of its faces together."]}}